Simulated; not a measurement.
{"formula": "Nd10OSe14", "space_group": "I4_1/acd", "property": "a calculation that gave no result", "of": "a lanthanide's 4f levels, the gap with them, and whether a valence holds", "method": {"name": "r²SCAN+U on the 4f shell, starting from the crystal as relaxed in r²SCAN+rVV10", "program": "our DFT code", "settings": {"U": 5, "valence": 3}, "in_general": "The crystal is recalculated, unmoved, with U on the 4f electrons, their spins usually parallel, without spin–orbit coupling or multiplets. Gaps are mostly too narrow: at U = 5 eV, EuO gets 0.3 eV in its measured cell, against 0.9 measured (Steeneken, arXiv:1203.6771), and less if relaxed without U. Trivalent ions' 4f levels lie too low against anions' states (empty ones by 1.5–2.5 eV in four oxides), widening Ce³⁺'s gaps. Our DFT code or VASP gives the states and their weights on the 4f shell, and our own scripts steer the shell to its valence and read the levels from those weights.", "caveats": ["Our PAW files hold the 4f electrons of Nd in the core, as those of a trivalent ion, so its 4f moments and levels are left out unless a method treats that shell by name."]}, "notes": ["Its times may leave out other runs that it had begun."], "structure": {"origin_choice": 2, "cell": {"a": 15.652, "c": 20.69}, "sites": [["Nd", "16f", 0.1336, 0.3836, 0.125], ["Nd", "32g", 0.0048, 0.1209, 0.8097], ["Nd", "32g", 0.1298, 0.0271, 0.0474], ["O", "8a", 0, 0.25, 0.375], ["Se", "16e", 0.3541, 0, 0.25], ["Se", "32g", 0.0225, 0.1185, 0.5024], ["Se", "32g", 0.0386, 0.0705, 0.1717], ["Se", "32g", 0.1566, 0.0713, 0.9071]], "relaxed_in": "r²SCAN+rVV10", "starting_structure": "a measured one from the Crystallography Open Database"}, "notes_on_the_results": {"notes": ["The electrons did not reach self-consistency."]}, "run_times": {"this_calculation": ["Our DFT code, r²SCAN+U ground state, after a search of 4f occupations in PBEsol+U, with its SCF unconverged (100 atoms, 4 k-points, spin-polarised): 2.0 h on 32 vCPUs (AMD EPYC)."]}}